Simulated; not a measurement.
{"formula": "Hg3S2ICl", "space_group": "C2/m", "property": "Bader charges", "method": {"name": "r²SCAN+rVV10, with Bader's analysis of the density", "program": "our DFT code", "known_error": "In our tests on over 100 crystals, our DFT code's and VASP's mean charges of an element differed by 0.01 e in the median, and by about 0.3 e at most, in perchlorates, where our DFT code's match a calculation with all the electrons."}, "notes": ["Sites are numbered by element in the order of the structure's list, and are given only where an element's atoms differ by 0.05 e or more.", "A Bader charge is not an oxidation state: in a salt it's usually smaller, and in an alloy it also counts how the atoms share the space.", "Our own script averages the atoms' charges, and gives any maximum of the density on a bond between two like atoms of a non-metal or metalloid to those atoms.", "The values leave out spin–orbit coupling.", "The remaining notes are on the crystal's structure and ground state.", "The gap in r²SCAN+rVV10 is typically 20 to 30% too narrow, by our tests.", "With spin–orbit coupling a gap in r²SCAN+rVV10 is usually too narrow, so it needn't be nearer the real one than the gap without."], "caution": "The crystal's structure or ground state is in some doubt; see the notes after the results.", "structure": {"cell": {"a": 18.52, "b": 8.884, "c": 13.189, "beta": 133.38}, "sites": [["Hg", "4e", 0.25, 0.25, 0], ["Hg", "4g", 0, 0.2157, 0], ["Hg", "4i", 0.0935, 0, 0.7157], ["Hg", "4i", 0.3846, 0, 0.7247], ["Hg", "8j", 0.2318, 0.2846, 0.7091], ["S", "8j", 0.1195, 0.2266, 0.2519], ["S", "8j", 0.1214, 0.2697, 0.7486], ["I", "4i", 0.1317, 0, 0.5023], ["I", "4i", 0.378, 0, 0.9988], ["Cl", "4i", 0.1325, 0, 0.0062], ["Cl", "4i", 0.3726, 0, 0.5024]], "relaxed_in": "r²SCAN+rVV10", "starting_structure": "a measured one from the Crystallography Open Database"}, "values": {"mean_charges_e": {"Hg": 0.62, "S": -0.39, "I": -0.44, "Cl": -0.63}, "charges_of_unlike_sites_e": {"Hg1": 0.61, "Hg2": 0.62, "Hg3": 0.57, "Hg4": 0.64, "Hg5": 0.63, "I1": -0.4, "I2": -0.48, "Cl1": -0.67, "Cl2": -0.59}, "mean_basin_volumes_Å3": {"Hg": 23.3, "S": 27.5, "I": 41.0, "Cl": 31.1}}, "ground_state": {"method": "r²SCAN+rVV10", "program": "our DFT code", "energy_above_hull_meV_per_atom": 17, "magnetic_order": "none"}, "notes_on_the_results": {"notes": ["The remaining notes are on the crystal's structure and ground state.", "Its cell's a ends 10% longer than in the measured structure from which it began, which is beyond the usual error.", "The ground state's band edges weren't searched for again with spin–orbit coupling, so its gap with that may be too wide."]}, "run_times": {"this_property": ["Our DFT code, r²SCAN+rVV10 single point with Bader charges (28 atoms, 48 k-points): 53 s on 16 vCPUs (Intel Xeon)."]}}